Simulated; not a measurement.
{"formula": "NiCu4Zn3", "space_group": "C2/m", "property": "optical response and colour of a metal", "method": {"name": "r²SCAN", "program": "dft", "known_error": "In our tests on 21 metals, its reflectance near 633 nm missed the measured one by 4 percentage points in the median, but by 19 to 28 in copper, TiN and AuAl₂, and in an earlier test by 38 in VN."}, "notes": ["The spectrum is that of independent particles, without local fields or spin–orbit coupling. The free electrons' damping isn't calculated, but taken as 0.1 eV. The transitions between bands are smeared by 0.1 eV, and their lifetimes, which would smooth peaks and dips, are left out.", "A reflectance is a flat surface's at normal incidence, and the colour is that of its mirror reflection in daylight. They and ε are means over polarisations. The film is free-standing and has that mean ε, and the sunlight is AM1.5G. The sphere is far smaller than the wavelength, and a value for a range is a mean over photon energy.", "r²SCAN puts the filled d bands of Cu too high, so any transitions from them begin too low, in a true metal by some tenths of an eV.", "The lowest plasmon is taken as the first energy at which ε₁ rises through zero with an ε₂ under 2, or under 5 if that zero is sharp. The strongest peak of energy loss can lie far higher. Over 8 eV ε₁ often grazes zero, so the plasmon can be many eV wide, and another zero could have counted. Its energy hasn't been tested against measurement."], "values": {"unscreened_plasma_energy_of_free_electrons_eV": 6.76, "least_unscreened_plasma_energy_over_polarisations_eV": 6.46, "polarisation_of_plasmon_and_onset": "none, as they are those of the mean ε", "lowest_plasmon_eV": 11.64, "interband_onset_eV": null, "reflectance_percent": {"450 nm": 64, "550 nm": 71, "633 nm": 72, "650 nm": 73}, "permittivity_at_633_nm": {"ε1": -16, "ε2": 19}, "interband_ε2": {"0.5 eV": 71, "0.75 eV": 39, "1 eV": 33, "1.25 eV": 32, "1.5 eV": 29, "2 eV": 17, "3 eV": 8.0, "5 eV": 7.3}, "plasmonic_quality_−ε1/ε2_at_633_nm": 0.87, "colour_CIELAB": {"L*": 87, "a*": -1, "b*": 5, "C*": 6}, "sunlight_absorbed_by_an_opaque_piece_percent": 27, "daylight_through_a_10_nm_film_percent": 24, "width_of_hyperbolic_range_eV": 0.0, "absorption_of_a_small_sphere_in_water_um2_per_um3": {"400 to 700 nm": 19, "700 to 1350 nm": 3.3}, "mean_interband_ε2_from_800_to_2500_nm": 37}, "structure": {"cell": {"a": 17.27, "b": 2.603, "c": 4.414, "beta": 104.74}, "sites": [["Ni", "2a", 0, 0, 0], ["Cu", "4i", 0.1234, 0, 0.4623], ["Cu", "4i", 0.3774, 0, 0.0305], ["Zn", "2d", 0, 0.5, 0.5], ["Zn", "4i", 0.2508, 0, 0.2499]], "relaxed_in": "r²SCAN", "starting_structure": "a calculated one from the Alexandria database"}, "ground_state": {"method": "r²SCAN", "program": "dft", "energy_above_hull_meV_per_atom": 58, "magnetic_order": "none"}, "notes_on_the_results": {"notes": ["The free electrons' plasma energy is 6.76 eV (7.0 perpendicular to the bc plane, 6.8 along c and 6.5 along b). With the transitions between bands, the lowest plasmon lies at 11.64 eV, where the mean ε₁ rises through zero and ε₂, with the free electrons' part, is 1.5.", "The mean ε₂ of the transitions between bands is already over 1 at 0.3 eV, the lowest energy that is looked at, so no onset is given. A clear window, in which it stays under 1 just above the plasmon, is looked for only where the plasmon lies under 5 eV.", "At 633 nm, depending on the polarisation, the reflectance runs from 70 to 75%, a contrast of 4 points by the unrounded values.", "The absorption of a small sphere of it in water has no strong, clear peak between 0.5 and 5 eV, but rises to 73 μm² per μm³ by 5 eV. The sphere's plasmon needs ε₁ near −3.5 and a small ε₂.", "The remaining notes are on the crystal's structure and ground state.", "Another structure of this formula, one from Alexandria in space group Immm, lies 54 meV per atom below the crystal."]}, "run_times": {"this_property": ["r²SCAN single point with independent-particle optics (8 atoms, 640 k-points, 320-point k-mesh for the optics, 104 bands, k·p interpolation between the k-points): 92 s on 4 vCPUs (AMD EPYC)."]}}